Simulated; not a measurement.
{"formula": "Rb3Na2PbF9", "space_group": "P-3m1", "property": "spin–orbit splittings at the band edges", "method": {"name": "r²SCAN with spin–orbit coupling", "program": "dft", "known_error": "In our tests on 11 semiconductors with no atom heavier than tellurium, r²SCAN's split-off energies were typically 5% under the measured ones (in Carrier and Wei, arXiv:cond-mat/0403409), while its gaps are usually too narrow, and its spin splittings have had only one test against measurement (Sakano et al., arXiv:1205.3005)."}, "notes": ["The bands, and so the gap, were made self-consistent with spin–orbit coupling, with no atom moved.", "The crystal has an inversion, which with time reversal keeps every level twofold, so no band's spins are split.", "The remaining notes are on the crystal's structure and ground state.", "The gap of a halide in r²SCAN is typically 25 to 35% too narrow, by our tests."], "structure": {"cell": {"a": 6.179, "c": 7.801}, "sites": [["Rb", "1a", 0, 0, 0], ["Rb", "2d", "1/3", "2/3", 0.2649], ["Na", "2d", "1/3", "2/3", 0.8402], ["Pb", "1b", 0, 0, 0.5], ["F", "3e", 0.5, 0, 0], ["F", "6i", 0.1575, 0.8425, 0.6549]], "relaxed_in": "r²SCAN", "starting_structure": "a calculated one from the Alexandria database"}, "values": {"r²SCAN_gap_without_the_coupling_eV": 2.06, "r²SCAN_gap_with_the_coupling_eV": 2.07, "valence_top_at": "A", "conduction_bottom_at": "Γ", "valence_spin_splitting_meV": 0, "valence_spin_splitting_coefficient_α_eV_Å": 0, "conduction_spin_splitting_meV": 0, "conduction_spin_splitting_coefficient_α_eV_Å": 0}, "ground_state": {"method": "r²SCAN", "program": "dft", "energy_above_hull_meV_per_atom": 25, "magnetic_order": "none"}, "notes_on_the_results": {"notes": ["Without the coupling, the valence edge at A has three levels within 54 meV. With it, the second pair of levels there lies 38 meV lower than the first, and the third 73 meV lower. The closest fit to one threefold level has a split-off energy of 37 meV. That doesn't count as a value, since the fit misses one of the levels by 13 meV.", "Without the coupling, the conduction edge isn't a threefold level that lies clear of the other bands, so it gets no split-off energy."]}, "run_times": {"this_property": ["r²SCAN+SOC single point with band energies (15 atoms, 36 k-points, with a search for the band edges over many further k-points): 5 s on 16 vCPUs (AMD EPYC)."]}}